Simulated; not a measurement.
{"formula": "Cu2MnGaSe4", "space_group": "I-42m", "property": "phonon spectrum", "method": {"name": "harmonic phonons by finite displacements in r²SCAN", "program": "The DFT code for the forces and phonopy 4.13 for the interpolation, with our own scripts for the force constants and sums", "known_error": "In our tests on crystals that r²SCAN makes magnetic metals, the highest optical frequency at Γ, without any longitudinal shift, was typically 4% from the measured one and at worst 19% (12 crystals), but it gave a stable ferromagnet (hcp Co) a large imaginary mode in two programs."}, "notes": ["The force constants are from frozen waves at 4 distinct wavevectors, on a superlattice that is at least 11 Å across.", "The electrons are smeared by 0.15 eV, which weakens any anomaly that comes from the Fermi surface.", "The sums over the modes are given whether or not the crystal survives to each temperature, and leave out anharmonicity, thermal expansion, the electrons' part and the spins' part.", "The k-points can move a metal's low modes far: in our tests a denser mesh raised one by half in one metal, and made a large imaginary one real in another.", "An instability that the Fermi surface causes between the calculated wavevectors could be missed, as could a weak one to a uniform strain.", "The Debye temperature is that of a Debye spectrum with the same mean frequency, and can lie far from the usual one, which rests on the sound waves.", "The dispersion's lines are in the reciprocal axes of the conventional cell, and run from Γ up to the wave that doubles the primitive cell. A point with * is interpolated, which is least sure for the lowest branches, and can make a real mode imaginary.", "Wavevectors q are in the reciprocal axes of the conventional cell.", "The remaining notes are on the crystal's structure and ground state.", "Without a U, r²SCAN can turn an insulating sulfide or selenide with moments into a metal, as r²SCAN did GaV₄S₈ in our tests, though most such metals had no gap in HSE06 either.", "r²SCAN can give a metal moments that are too large, or that the real one lacks, and can choose the wrong order."], "caution": "The crystal's structure or ground state is in some doubt; see the notes after the results.", "values": {"has_imaginary_modes": false, "highest_frequency_cm-1": 243, "optical_frequencies_at_gamma_cm-1": [67, 67, 81, 86, 88, 88, 164, 172, 172, 174, 174, 190, 196, 196, 206, 228, 228, 234, 234, 237, 239], "frequencies_at_zone_boundary_cm-1": {"q = (1/2, 0, 1/2)": [47, 56, 60, 65, 75, 79, 87, 94, 115, 124, 149, 158, 174, 186, 192, 194, 202, 205, 227, 228, 230, 236, 238, 239], "q = (1/2, 1/2, 0)": [50, 52, 52, 54, 57, 60, 81, 84, 136, 140, 152, 153, 183, 192, 196, 198, 199, 200, 224, 227, 229, 230, 234, 243], "q = (0, 0, 1)": [55, 55, 58, 58, 66, 75, 75, 76, 108, 110, 176, 176, 182, 186, 194, 194, 196, 196, 225, 225, 233, 233, 233, 243]}, "dispersion_cm-1": {"(ζ, 0, 0)": {"ζ = 0": [0, 0, 0, 67, 67, 81, 86, 88, 88, 164, 172, 172, 174, 174, 190, 196, 196, 206, 228, 228, 234, 234, 237, 239], "ζ = 1/4*": [31, 35, 55, 64, 73, 77, 82, 87, 94, 156, 157, 163, 175, 183, 189, 196, 199, 206, 227, 230, 231, 235, 236, 239], "ζ = 1/2*": [53, 55, 59, 62, 79, 80, 84, 92, 110, 136, 137, 165, 171, 187, 190, 196, 201, 205, 226, 229, 230, 236, 237, 239], "ζ = 3/4*": [53, 57, 62, 65, 69, 71, 80, 83, 117, 118, 152, 172, 176, 189, 193, 196, 197, 200, 226, 228, 231, 234, 236, 240], "ζ = 1": [55, 55, 58, 58, 66, 75, 75, 76, 108, 110, 176, 176, 182, 186, 194, 194, 196, 196, 225, 225, 233, 233, 233, 243]}, "(ζ, ζ, 0)": {"ζ = 0": [0, 0, 0, 67, 67, 81, 86, 88, 88, 164, 172, 172, 174, 174, 190, 196, 196, 206, 228, 228, 234, 234, 237, 239], "ζ = 1/8*": [17, 23, 43, 66, 69, 78, 84, 86, 93, 162, 163, 163, 177, 181, 190, 197, 198, 205, 228, 229, 232, 233, 237, 239], "ζ = 1/4*": [31, 46, 64, 65, 71, 78, 78, 87, 96, 152, 155, 161, 175, 186, 193, 197, 200, 203, 228, 229, 231, 231, 237, 241], "ζ = 3/8*": [43, 56, 60, 62, 62, 64, 73, 89, 117, 152, 152, 153, 180, 190, 197, 197, 200, 201, 226, 228, 230, 231, 234, 243], "ζ = 1/2": [50, 52, 52, 54, 57, 60, 81, 84, 136, 140, 152, 153, 183, 192, 196, 198, 199, 200, 224, 227, 229, 230, 234, 243]}, "(0, 0, ζ)": {"ζ = 0": [0, 0, 0, 67, 67, 81, 86, 88, 88, 164, 172, 172, 174, 174, 190, 196, 196, 206, 228, 228, 234, 234, 237, 239], "ζ = 1/4*": [17, 17, 29, 66, 66, 78, 84, 86, 86, 160, 172, 172, 175, 176, 191, 196, 196, 205, 227, 227, 233, 233, 237, 239], "ζ = 1/2*": [33, 33, 58, 65, 65, 73, 81, 82, 82, 148, 174, 174, 178, 179, 193, 195, 195, 202, 226, 226, 233, 233, 235, 241], "ζ = 3/4*": [46, 46, 63, 63, 68, 77, 77, 77, 85, 130, 176, 176, 181, 183, 195, 195, 195, 198, 225, 225, 233, 233, 233, 243], "ζ = 1": [55, 55, 58, 58, 66, 75, 75, 76, 108, 110, 176, 176, 182, 186, 194, 194, 196, 196, 225, 225, 233, 233, 233, 243]}}, "density_of_states": {"bin_width_cm-1": 20, "percent_of_modes": [0, 2, 10, 15, 8, 2, 3, 8, 6, 16, 5, 24, 1]}, "mean_frequency_cm-1": 152, "mean_frequency_by_element_cm-1": {"Cu": 130, "Mn": 170, "Ga": 168, "Se": 154}, "debye_temperature_of_the_mean_frequency_K": 291, "widest_gap_cm-1": 18, "branch_groups": [{"branches": 18, "range_cm-1": [0, 206], "kinetic_energy_percent": {"Se": 52, "Cu": 33}}, {"branches": 6, "range_cm-1": [224, 243], "kinetic_energy_percent": {"Se": 45, "Mn": 28, "Ga": 26}}], "zero_point_energy_meV_per_atom": 28.2, "vibrational_free_energy_meV_per_atom": {"50 K": 27, "100 K": 22, "200 K": 0, "298 K": -33, "600 K": -177, "1000 K": -429}, "vibrational_entropy_J_per_K_mol_atoms": {"50 K": 5.1, "100 K": 13.9, "200 K": 27.6, "298 K": 36.8, "600 K": 53.8, "1000 K": 66.4}, "isochoric_heat_capacity_J_per_K_mol_atoms": {"50 K": 8.6, "100 K": 16.7, "200 K": 22.3, "298 K": 23.7, "600 K": 24.6, "1000 K": 24.8}, "isochoric_specific_heat_at_298_K_J_per_g_K": 0.334, "mean_on_site_force_constant_N_per_m": {"Cu": 76, "Mn": 111, "Ga": 139, "Se": 131}, "rms_displacement_along_one_axis_at_298_K_Å": {"Cu": 0.127, "Mn": 0.118, "Ga": 0.11, "Se": 0.107}, "rms_displacement_along_one_axis_at_0_K_Å": {"Cu": 0.052, "Mn": 0.05, "Ga": 0.045, "Se": 0.044}, "rms_displacement_by_axis_at_298_K_Å": {"Cu": {"c": 0.128, "perpendicular to c": 0.127}, "Mn": {"c": 0.123, "perpendicular to c": 0.114}, "Ga": {"c": 0.108, "perpendicular to c": 0.11}, "Se": {"c": 0.107, "perpendicular to c": 0.107}}}, "structure": {"cell": {"a": 5.628, "c": 11.152}, "sites": [["Cu", "4d", 0, 0.5, 0.25], ["Mn", "2a", 0, 0, 0], ["Ga", "2b", 0, 0, 0.5], ["Se", "8i", 0.2445, 0.2445, 0.3703]], "relaxed_in": "r²SCAN", "starting_structure": "a calculated one from the Alexandria database"}, "ground_state": {"method": "r²SCAN", "program": "dft", "energy_above_hull_meV_per_atom": 12, "magnetic_order": "ferromagnetic"}, "notes_on_the_results": {"notes": ["The zone's boundary is listed only where a wave doubles the cell. The softest mode there has 50% of its kinetic energy on Se, 30% on Cu and 18% on Ga.", "The forces are those of its calculated ferromagnetic order at 0 K.", "The remaining notes are on the crystal's structure and ground state.", "The Mn ions lie on a symmetry axis and, by a rough count from the net moment, may have their d level partly filled. Uniform strains that split it led to no clearly lower state, but no run started from a Jahn–Teller distortion that alternates from ion to ion. So r²SCAN could have missed a gap that needs such a distortion, or an order of the orbitals or charges."]}, "run_times": {"this_property": ["r²SCAN single point (8 atoms, 600 k-points, spin-polarised): 68 s on 4 vCPUs (Intel Xeon).", "r²SCAN single point, 34 runs (spin-polarised): from 34 s (8 atoms, 600 k-points) to 7.2 min (16 atoms, 300 k-points) on 16 vCPUs, summing to 82 min.", "phonopy, phonon spectrum and thermal properties from given force constants (8 atoms): 2 s on 4 vCPUs (AMD EPYC).", "phonopy, phonon density of states from given force constants (8 atoms): 1 s on 4 vCPUs (AMD EPYC).", "phonopy, phonon dispersion from given force constants (8 atoms): 2 s on 4 vCPUs (AMD EPYC).", "Together these used 22 vCPU-hours."]}}